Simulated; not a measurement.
{"material": "amorphous SiO₂/largely crystalline HfO₂ with an oxide layer of 50% Sm and 50% V", "family": "dipole layers between amorphous silica and largely crystalline hafnia", "design": {"dopant": "Sm", "codopant": "V", "share": 50}, "added_cations_1e14_per_cm2": {"Sm": 3.63, "V": 3.63}, "method": "Learned potentials made this structure. NEP89 quenched the two films, and PET-MAD relaxed them, and then, with every mass set to 25 u, melted the middle of the stack at 5000 K, held it at 3200 K for 4.5 ps, cooled it to 1400 K in 9 ps and then to 100 K, and relaxed it. r²SCAN in our DFT code at 500 eV (PAW, Γ point, dipole correction) then relaxed it for up to 12 steps, towards 0.12 eV/Å. Atoms tagged 0 stayed where the potentials put them, and those tagged 2 moved as one body. The undoped stacks' and crystalline oxides' values were calculated beforehand in our DFT code, with the same PAW files. A threshold shift is the vacuum step of a blank, which is the same stack with a layer of HfO₂, less this stack's. The learned potential is poor for open 4f shells, so it melted Y in place of Sm, and only the DFT relaxation tells the two apart. There Sm is trivalent, with its 4f electrons held in the core, so their levels are left out of the gap.", "check_against_measurements": "This method missed its check: for six elements, differences between mean shifts were 0.32 V off, where 0.25 was allowed and predicting no change gives 0.44. That supports a large change's direction, and not its size. The other quantities are unchecked. No measured shift was compared for Sm. No measured shift was compared for V.", "limits": "There is no silicon channel, gate metal or fixed charge, and the layer was put at the interface by hand. The potentials have no explicit long-range electrostatics. PET-MAD's energies favour large dipoles more than r²SCAN's do, so it probably exaggerates differences between layers. The slab's free faces can set its gap. The melt's height is fixed by an assumed volume for each oxide, which the added thickness mostly repeats.", "note": "This is one small glass. Its step scatters from glass to glass by 0.6 to 1.2 V, depending on the layer, so only the mean of many is a prediction. A state's shares are as our DFT code divides it among the atoms, and another division would give other shares.", "caution": "Some of these results are doubtful; see the notes after them.", "zero_of_the_shifts": "The blank only adds HfO₂ to HfO₂, which should shift nothing, yet its vacuum step lies 0.26 ± 0.05 V from that of the stack with no layer, for an unknown cause. So the zero of these shifts is unsure by about that much, and those from the blank were mostly more negative than the measured ones. This layer's mean shift is negative from the blank and positive from the stack with no layer, so the calculation doesn't show which way it moves a threshold.", "threshold_shift_of_all_cells_V": {"mean": -0.241, "standard_error": 0.066, "cells": 127, "mean_from_the_stack_with_no_layer": 0.026}, "r2SCAN": {"vacuum_step_hafnia_less_silica_eV": -1.07, "slab_gap_eV": 2.586, "highest_filled_state_shares": {"Si": 0.0, "O": 0.95, "Hf": 0.03, "Sm": 0.01, "V": 0.01}, "lowest_empty_state_shares": {"Si": 0.02, "O": 0.27, "Hf": 0.0, "Sm": 0.0, "V": 0.7}, "threshold_shift_V": -0.762, "largest_force_left_eV_per_angstrom": 0.068, "dopants": {"Sm": {"effective_coordination_number": 5.2, "oxygen_bond_angstrom": 2.314, "share_of_its_oxygens_on_Si": 0.56, "share_of_its_oxygens_on_Hf": 0.28}, "V": {"effective_coordination_number": 3.82, "oxygen_bond_angstrom": 1.704, "share_of_its_oxygens_on_Si": 0.31, "share_of_its_oxygens_on_Hf": 0.31}}, "Si_O_Si_bridges": 40, "oxygens_on_one_Si": 16, "O_O_bonds": 0}, "structure_from_the_learned_potentials": {"cell_angstrom": [10.5, 10.5, 30.0], "elements": "Si O O O O Si O Si O O O O O O O O Si O O O O Si Si O Si Si Si Si O O O O O O O O O Si O O O Si Si O O O Si O Si Si Si Si O O Si O O O O O O O Si Si O O Si Si O Si O O Hf O O O Hf O O Hf O Hf Hf Hf O O O Hf Hf Hf O O O O O O O O O O O Hf O Hf Hf O O O Hf Hf O Hf O Hf O O O O O Hf Hf O O O O O Hf O O O O Hf Hf O Hf O O O O O O O Hf Hf O O O O O O O O O O O Sm V Sm Sm O Sm V O V O O O V", "tags": "111110011001101000000000011101110111111111001001100110110110101100000001212111111121211212121212122122221121111111212222212221112212211122221222111111111111111111111111", "positions_angstrom": [[1.484, 9.581, 11.524], [5.881, 4.022, 11.445], [5.168, 0.755, 15.722], [2.022, 8.088, 11.225], [4.105, 0.23, 10.422], [8.188, 0.898, 6.927], [1.486, 5.811, 5.278], [3.946, 0.545, 12.013], [2.692, 5.721, 12.197], [5.612, 6.841, 7.275], [10.018, 4.666, 8.537], [8.089, 3.206, 10.001], [3.78, 9.206, 17.486], [2.063, 1.444, 7.898], [8.844, 9.329, 10.363], [3.98, 1.221, 5.95], [5.26, 0.381, 6.52], [0.76, 6.857, 7.593], [5.217, 0.581, 8.121], [10.128, 4.132, 6.031], [8.543, 2.496, 7.254], [6.962, 6.324, 8.073], [1.515, 7.2, 6.187], [6.756, 0.891, 6.115], [4.861, 9.972, 9.229], [1.708, 6.484, 11.236], [9.546, 2.587, 10.48], [8.549, 5.909, 15.991], [9.312, 0.175, 5.953], [5.022, 10.133, 12.8], [8.238, 5.068, 11.798], [4.966, 4.23, 13.961], [3.102, 7.544, 6.401], [0.053, 9.484, 12.285], [8.502, 7.665, 12.354], [2.471, 10.499, 12.425], [6.254, 9.392, 9.847], [4.587, 7.815, 17.686], [1.425, 10.366, 10.116], [10.332, 1.729, 9.364], [6.733, 5.503, 9.49], [0.389, 4.397, 15.083], [1.259, 4.335, 5.992], [4.125, 8.691, 8.536], [1.724, 5.831, 9.752], [7.865, 5.227, 7.208], [2.407, 1.551, 6.268], [8.629, 1.407, 14.614], [9.897, 4.949, 12.096], [0.943, 5.465, 8.415], [9.067, 4.085, 7.286], [7.726, 9.171, 9.217], [10.065, 4.569, 13.643], [0.387, 9.993, 7.817], [9.022, 9.073, 11.939], [10.168, 0.096, 16.267], [1.448, 0.438, 5.572], [9.209, 1.713, 11.826], [6.625, 2.22, 13.074], [7.754, 7.709, 8.506], [10.439, 3.781, 11.104], [8.077, 10.421, 8.272], [7.212, 4.445, 10.628], [5.325, 3.202, 12.769], [0.643, 8.482, 5.635], [5.111, 9.277, 6.196], [0.287, 9.986, 6.194], [4.492, 8.036, 7.079], [2.027, 2.975, 5.534], [0.948, 0.635, 8.818], [1.867, 4.512, 7.495], [3.598, 8.232, 14.543], [8.487, 9.639, 23.183], [7.484, 9.691, 17.174], [4.606, 9.632, 24.67], [6.038, 2.52, 20.39], [9.915, 0.896, 20.63], [8.765, 4.47, 19.179], [7.633, 6.045, 17.316], [2.146, 6.017, 19.559], [3.13, 0.796, 19.398], [4.929, 7.828, 20.675], [0.652, 0.878, 24.28], [2.441, 9.39, 19.133], [7.372, 0.89, 22.9], [8.779, 6.195, 21.046], [1.195, 1.635, 17.856], [5.904, 0.885, 24.294], [7.568, 6.148, 19.362], [3.244, 6.123, 23.189], [0.674, 9.899, 20.113], [1.797, 9.625, 24.708], [6.072, 6.163, 20.795], [4.606, 6.127, 24.671], [3.509, 6.107, 21.126], [1.798, 6.122, 24.708], [1.124, 7.731, 19.035], [7.051, 6.139, 24.722], [1.801, 2.624, 24.707], [3.396, 9.32, 20.936], [4.656, 4.382, 22.706], [0.654, 7.876, 24.285], [4.652, 0.88, 22.708], [0.653, 4.375, 24.284], [2.377, 2.732, 19.109], [3.56, 2.703, 21.002], [4.609, 2.634, 24.663], [6.242, 4.542, 18.885], [7.641, 2.783, 18.969], [10.111, 7.942, 20.538], [9.159, 2.437, 17.494], [4.815, 0.878, 20.532], [1.062, 4.417, 19.005], [10.187, 4.292, 20.591], [9.899, 0.89, 22.696], [3.879, 2.47, 17.456], [9.904, 7.884, 22.701], [4.656, 7.875, 22.711], [9.856, 9.639, 24.654], [5.903, 4.385, 24.296], [8.489, 6.138, 23.189], [4.659, 6.586, 16.65], [7.374, 7.887, 22.903], [7.052, 2.636, 24.716], [7.049, 9.636, 24.713], [5.187, 7.163, 12.836], [4.942, 4.338, 20.543], [5.975, 9.597, 20.729], [2.125, 0.875, 22.892], [9.858, 6.133, 24.662], [8.76, 2.712, 21.043], [8.487, 2.639, 23.185], [3.242, 9.626, 23.191], [8.821, 9.586, 21.105], [7.374, 9.612, 19.07], [3.632, 7.427, 19.041], [9.901, 4.387, 22.7], [2.13, 7.874, 22.899], [7.374, 4.392, 22.905], [2.126, 4.375, 22.894], [0.773, 2.445, 20.507], [9.86, 2.635, 24.656], [5.905, 7.882, 24.298], [3.242, 2.627, 23.186], [4.172, 2.126, 12.336], [8.057, 10.06, 12.904], [8.376, 0.868, 19.312], [0.152, 6.309, 11.721], [5.7, 0.511, 18.665], [1.817, 5.081, 15.077], [0.742, 6.1, 20.958], [8.64, 7.928, 19.149], [6.569, 2.614, 17.168], [7.432, 5.062, 15.1], [5.963, 7.886, 18.677], [7.205, 6.558, 13.503], [10.437, 1.706, 16.698], [5.858, 4.688, 16.646], [8.414, 9.478, 15.401], [9.922, 5.101, 16.201], [3.458, 5.956, 14.105], [4.987, 8.622, 13.738], [8.768, 7.292, 15.188], [5.212, 1.434, 17.168], [0.475, 2.8, 15.394], [6.409, 8.476, 14.661], [3.563, 4.497, 19.1], [8.09, 1.316, 13.11]]}, "structure_after_r2SCAN": {"cell_angstrom": [10.5, 10.5, 30.0], "elements": "Si O O O O Si O Si O O O O O O O O Si O O O O Si Si O Si Si Si Si O O O O O O O O O Si O O O Si Si O O O Si O Si Si Si Si O O Si O O O O O O O Si Si O O Si Si O Si O O Hf O O O Hf O O Hf O Hf Hf Hf O O O Hf Hf Hf O O O O O O O O O O O Hf O Hf Hf O O O Hf Hf O Hf O Hf O O O O O Hf Hf O O O O O Hf O O O O Hf Hf O Hf O O O O O O O Hf Hf O O O O O O O O O O O Sm V Sm Sm O Sm V O V O O O V", "tags": "111110011001101000000000011101110111111111001001100110110110101100000001212111111121211212121212122122221121111111212222212221112212211122221222111111111111111111111111", "positions_angstrom": [[1.467, 9.57, 11.527], [5.952, 3.961, 11.441], [5.602, -0.006, 15.684], [1.964, 8.072, 11.2], [4.096, 0.181, 10.436], [8.188, 0.898, 6.927], [1.486, 5.811, 5.278], [3.973, 0.446, 12.038], [2.733, 5.731, 12.208], [5.612, 6.841, 7.275], [10.018, 4.666, 8.537], [8.103, 3.168, 9.94], [4.042, 8.5, 17.498], [2.063, 1.444, 7.898], [8.806, 9.132, 10.408], [3.98, 1.221, 5.95], [5.26, 0.381, 6.52], [0.76, 6.857, 7.593], [5.217, 0.581, 8.121], [10.128, 4.132, 6.031], [8.543, 2.496, 7.254], [6.962, 6.324, 8.073], [1.515, 7.2, 6.187], [6.756, 0.891, 6.115], [4.861, 9.972, 9.229], [1.721, 6.458, 11.256], [9.543, 2.533, 10.448], [8.583, 5.278, 15.974], [9.312, 0.175, 5.953], [5.049, 10.042, 12.829], [8.315, 5.014, 11.739], [5.016, 4.116, 13.916], [3.102, 7.544, 6.401], [0.034, 9.484, 12.289], [8.622, 7.655, 12.73], [2.485, 10.434, 12.447], [6.258, 9.402, 9.841], [4.896, 7.145, 17.687], [1.409, 10.39, 10.137], [10.3, 1.701, 9.301], [6.752, 5.491, 9.492], [0.476, 3.993, 14.999], [1.259, 4.335, 5.992], [4.125, 8.691, 8.536], [1.708, 5.816, 9.763], [7.865, 5.227, 7.208], [2.407, 1.551, 6.268], [8.767, 1.312, 14.582], [9.967, 4.828, 12.08], [0.943, 5.465, 8.415], [9.067, 4.085, 7.286], [7.724, 9.162, 9.218], [10.137, 4.296, 13.583], [0.387, 9.993, 7.817], [9.013, 8.986, 11.992], [10.577, -0.342, 15.871], [1.448, 0.438, 5.572], [9.194, 1.658, 11.778], [6.656, 2.139, 13.123], [7.754, 7.709, 8.506], [10.482, 3.709, 11.03], [8.077, 10.421, 8.272], [7.255, 4.403, 10.588], [5.377, 3.096, 12.73], [0.643, 8.482, 5.635], [5.111, 9.277, 6.196], [0.287, 9.986, 6.194], [4.492, 8.036, 7.079], [2.027, 2.975, 5.534], [0.948, 0.635, 8.818], [1.867, 4.512, 7.495], [3.722, 8.158, 14.642], [8.936, 8.81, 23.191], [8.012, 9.009, 17.164], [5.055, 8.803, 24.677], [6.454, 1.683, 20.412], [10.292, 0.088, 20.64], [9.189, 3.663, 19.161], [7.76, 5.301, 17.356], [2.56, 5.233, 19.601], [3.508, 0.035, 19.36], [5.353, 7.06, 20.673], [1.102, 0.049, 24.288], [2.806, 8.622, 19.179], [7.821, 0.061, 22.908], [9.215, 5.36, 21.048], [1.714, 1.088, 17.539], [6.353, 0.056, 24.302], [7.977, 5.292, 19.369], [3.693, 5.294, 23.197], [1.039, 9.129, 20.052], [2.246, 8.796, 24.715], [6.481, 5.392, 20.754], [5.056, 5.298, 24.679], [3.947, 5.28, 21.128], [2.248, 5.294, 24.716], [1.51, 6.924, 19.094], [7.501, 5.31, 24.729], [2.251, 1.795, 24.715], [3.814, 8.559, 20.954], [5.106, 3.554, 22.714], [1.104, 7.047, 24.292], [5.102, 0.051, 22.716], [1.103, 3.546, 24.291], [2.775, 1.954, 19.013], [3.977, 1.908, 20.995], [5.059, 1.806, 24.67], [6.65, 3.673, 18.935], [8.057, 1.978, 18.945], [10.489, 7.107, 20.546], [9.601, 1.682, 17.481], [5.21, 0.078, 20.526], [1.483, 3.645, 19.021], [10.61, 3.478, 20.585], [10.348, 0.061, 22.704], [4.39, 1.801, 17.369], [10.353, 7.055, 22.708], [5.106, 7.046, 22.719], [10.306, 8.81, 24.662], [6.352, 3.556, 24.304], [8.939, 5.31, 23.197], [4.872, 5.979, 16.581], [7.824, 7.058, 22.911], [7.502, 1.807, 24.724], [7.498, 8.808, 24.721], [5.205, 7.145, 12.819], [5.339, 3.515, 20.553], [6.394, 8.815, 20.733], [2.575, 0.046, 22.9], [10.307, 5.304, 24.67], [9.196, 1.913, 21.052], [8.937, 1.811, 23.193], [3.692, 8.797, 23.198], [9.247, 8.756, 21.109], [7.786, 8.803, 19.028], [4.018, 6.677, 19.063], [10.35, 3.558, 22.708], [2.579, 7.045, 22.907], [7.823, 3.563, 22.913], [2.575, 3.546, 22.902], [1.164, 1.599, 20.371], [10.309, 1.806, 24.664], [6.354, 7.054, 24.306], [3.691, 1.798, 23.193], [4.212, 2.037, 12.316], [8.012, 10.021, 12.849], [8.754, 0.077, 19.335], [0.182, 6.224, 11.783], [6.081, -0.287, 18.632], [1.838, 4.79, 15.077], [1.169, 5.273, 21.0], [9.006, 7.089, 19.158], [7.011, 1.804, 17.137], [7.459, 4.497, 15.064], [6.285, 7.238, 18.618], [7.158, 6.212, 13.555], [10.852, 1.189, 16.486], [5.91, 3.888, 16.702], [8.706, 8.963, 15.198], [9.964, 4.485, 16.174], [3.499, 5.851, 14.218], [5.098, 8.541, 13.815], [8.795, 6.693, 15.245], [5.66, 0.659, 17.147], [0.701, 2.394, 15.208], [6.514, 8.168, 14.709], [3.998, 3.723, 19.049], [8.137, 1.248, 13.123]]}, "notes_on_the_results": {"known_limit": "Where our DFT code holds a lanthanide's 4f shell in the core, it uses pslibrary's PAW files with an added f projector. That projector was set by agreement with VASP, so a repeat in VASP isn't wholly independent. "}, "run_times": ["melt and quench of 2 cells with the learned potential PET-MAD, 64 runs (168 atoms): 2,203 to 5,305 s each on 4 vCPUs (AMD EPYC, Intel Xeon).", "r²SCAN relaxation in our DFT code, 128 runs (168 atoms): 153 to 782 s each on 16 vCPUs (AMD EPYC, Intel Xeon).", "HSE06 single point in our DFT code, 4 runs (168 atoms): 536 to 917 s each on 16 vCPUs (AMD EPYC)."]}